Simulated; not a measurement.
{"formula": "NiTi3S6", "space_group": "P-31c", "property": "vacancy", "of": {"defect": "Ti vacancy", "site": ["Ti", "2b", 0, 0, 0], "ends_as": "Ni on Ti's site, 4.4 Å from a vacancy of Ni", "charge": 0}, "method": {"name": "r²SCAN supercell, relaxed in a fixed cell", "program": "dft", "known_error": "In 25 pure metals the vacancy's energy was 0.3 eV from the measured one on average and up to 1.1 eV off; no alloy or metallic compound was checked, and of magnetic compounds only two oxides, whose O vacancies were 0.3 and 0.9 eV too high."}, "notes": ["It is in a ferrimagnetic supercell of 60 atoms that repeats every 10.2 Å.", "In the compound the chemical potential of Ti is at most its element's, and wherever it is lower, the vacancy costs less by as much.", "An element's sites are numbered in the order in which the structure lists them.", "The remaining notes are on the crystal's structure and ground state.", "Without a U, r²SCAN can turn an insulating sulfide or selenide with moments into a metal, as r²SCAN did GaV₄S₈ in our tests, though most such metals had no gap in HSE06 either.", "r²SCAN can give a metal moments that are too large, or that the real one lacks, and can choose the wrong order."], "structure": {"cell": {"a": 5.899, "c": 11.382}, "sites": [["Ni", "2c", "1/3", "2/3", 0.25], ["Ti", "2b", 0, 0, 0], ["Ti", "4f", "1/3", "2/3", 0.5069], ["S", "12i", 0.0063, 0.337, 0.1262]], "relaxed_in": "r²SCAN", "starting_structure": "a calculated one from the Materials Project"}, "values": {"formation_energy_with_its_atom_put_in_its_element_eV": 3.91, "the_same_with_no_atom_moved_eV": 5.15, "element_as": "ω-Ti (space group P6/mmm, lower in r²SCAN than its usual form)", "change_of_net_moment_muB": -0.8}, "ground_state": {"method": "r²SCAN", "program": "dft", "energy_above_hull_meV_per_atom": 0, "magnetic_order": "ferrimagnetic"}, "notes_on_the_results": {"notes": ["Of the sites that DFT relaxed, the cheapest is Ti1.", "Relaxing moves the nearest atoms: 6 S by 0.02 Å inwards on average. One Ni atom moves into the empty site and leaves its own, so the defect is an antisite, 4.4 Å from a vacancy of Ni. The distances that shorten by 0.4 Å or more, to under 3.6 Å, are 1 Ni–S from 5.80 to 2.40 Å, 1 Ni–S from 4.72 to 2.41 Å, 1 Ni–S from 5.38 to 2.42 Å, 1 Ni–S from 6.75 to 2.42 Å, 1 Ni–S from 4.20 to 2.44 Å, 1 Ni–Ti from 4.39 to 3.27 Å and 4 more, which may include new bonds.", "A learned potential (PET-OMat) gave DFT its first guesses, and found no other low minimum by pushing the atoms around this vacancy. The potential also relaxed nearby atoms of other elements into the empty site. Only its lowest result was a further starting structure for DFT, with one Ni moved in from 4.4 Å away. That led to the lowest form. No run began with a new bond between the anions around the site that the Ni left, which might lower the form with the moved Ni. A form with the site still empty could persist behind a barrier, which wasn't calculated. Such a starting structure might lower another site too. Such a search can miss a still lower form. Also relaxed: Ti1 from its first guess, 0.73 eV higher (its largest move is Ti's 0.11 Å); Ti2, 0.79 eV higher (its largest move is Ni's 0.16 Å). Part of that comparison is only on the relaxation's coarser k-points."]}, "run_times": {"this_property": ["The learned potential PET-OMat, relaxations of a supercell with a vacancy (59 atoms, 2 defect positions): 37 s on 16 vCPUs (AMD EPYC).", "r²SCAN relaxation in a fixed cell, 2 runs (59 atoms, 18 k-points, spin-polarised, 5 steps): 41 to 73 s each on 16 vCPUs (AMD EPYC).", "r²SCAN single point, 5 runs (spin-polarised): from 20 s (20 atoms, 54 k-points) to 2.3 min (20 atoms, 432 k-points) on 16 vCPUs (AMD EPYC), summing to 6.0 min.", "r²SCAN relaxation in a fixed cell, 3 runs (18 k-points, spin-polarised, 5 steps): from 2.0 min (60 atoms) to 5.1 min (59 atoms) on 16 vCPUs (Intel Xeon), summing to 10 min.", "r²SCAN single point, 2 runs (59 atoms, 18 k-points, spin-polarised): 4.2 to 8.3 min each on 4 vCPUs (Intel Xeon).", "r²SCAN single point (59 atoms, 144 k-points, spin-polarised): 3.4 min on 32 vCPUs (Intel Xeon).", "Together these used 7.7 vCPU-hours.", "Its runs, timed or not, include those on the perfect crystal, but not any shared ones behind its element's energy.", "Besides those, the learned potential PET-OMat, relaxations with an atom of another element moved into the empty site: 5 min on 16 vCPUs (Intel Xeon), for 64 vacancies at once."]}}